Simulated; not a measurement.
{"series": "Loss of AsH3 from MH3(AsH3) as a neutral molecule, in the gas", "what_changes": "the central atom, M", "about": "These values are gathered from the members' own records, and the series may have further members that aren't given here. A pair of members is compared in the methods that have both. The methods disagree on it if two put it in opposite orders, each by more than any stated margin, and it's otherwise too close to tell if one is within that margin. Signs are counted likewise. A percentage is null where the mean size is within the margin. Agreement between methods doesn't show that they're right.", "quantities": [{"quantity": "the reaction's enthalpy at 298 K, in kJ/mol", "methods_and_checks": ["Single points, in Gaussian bases, on PBE0-D3(BJ) structures, with shared vibrational and spin–orbit terms. CCSD(T) is in a triple-zeta basis, with MP2's correction to quadruple zeta. A member may never have been made. The check that follows covers only the members that are marked as within it. On 25 measured binding enthalpies of neutral ligands (mostly CO on transition metals, and amines and ethers on group 13), ωB97M-V is off by a mean of 13 kJ/mol (12%), and misses the marks that were set beforehand."], "members": [{"member": "BH3(AsH3)", "note": "It's within the check.", "ωB97M-V": 62.9, "PBE0-D3(BJ)": 84.1, "r²SCAN-D4": 78.2, "ωB97M(2)": 65.0, "CCSD(T)": 60.1}, {"member": "AlH3(AsH3)", "note": "It's within the check.", "ωB97M-V": 43.1, "PBE0-D3(BJ)": 53.9, "r²SCAN-D4": 51.0, "ωB97M(2)": 43.8, "CCSD(T)": 42.9}, {"member": "GaH3(AsH3)", "note": "It's within the check.", "ωB97M-V": 34.3, "PBE0-D3(BJ)": 43.3, "r²SCAN-D4": 43.2, "ωB97M(2)": 38.4, "CCSD(T)": 37.2}, {"member": "InH3(AsH3)", "note": "It's within the check.", "ωB97M-V": 30.4, "PBE0-D3(BJ)": 35.4, "r²SCAN-D4": 34.6, "ωB97M(2)": 33.8, "CCSD(T)": 31.4}], "agreement": {"margin": 4.0, "all methods": {"on_each_member's_sign": {"agree": 4, "disagree": 0}, "on_each_pair's_order": {"agree": 5, "disagree": 0, "too_close_to_tell": 1}}, "PBE0-D3(BJ) against ωB97M-V": {"on_each_member's_sign": {"agree": 4, "disagree": 0}, "on_each_pair's_order": {"agree": 5, "disagree": 0, "too_close_to_tell": 1}, "mean_difference": 11.5, "mean_absolute_difference_as_percent_of_the_mean_size": 26.9, "mean_absolute_difference_in_changes_between_members_as_percent_of_their_mean_size": 47.4}, "r²SCAN-D4 against ωB97M-V": {"on_each_member's_sign": {"agree": 4, "disagree": 0}, "on_each_pair's_order": {"agree": 5, "disagree": 0, "too_close_to_tell": 1}, "mean_difference": 9.08, "mean_absolute_difference_as_percent_of_the_mean_size": 21.3, "mean_absolute_difference_in_changes_between_members_as_percent_of_their_mean_size": 32.3}, "ωB97M(2) against ωB97M-V": {"on_each_member's_sign": {"agree": 4, "disagree": 0}, "on_each_pair's_order": {"agree": 5, "disagree": 0, "too_close_to_tell": 1}, "mean_difference": 2.57, "mean_absolute_difference_as_percent_of_the_mean_size": 6.0, "mean_absolute_difference_in_changes_between_members_as_percent_of_their_mean_size": 10.8}, "CCSD(T) against ωB97M-V": {"on_each_member's_sign": {"agree": 4, "disagree": 0}, "on_each_pair's_order": {"agree": 5, "disagree": 0, "too_close_to_tell": 1}, "mean_difference": 0.225, "mean_absolute_difference_as_percent_of_the_mean_size": 4.0, "mean_absolute_difference_in_changes_between_members_as_percent_of_their_mean_size": 17.2}}}, {"quantity": "the length of the bond that breaks, in Å", "methods_and_checks": ["Relaxed in PBE0-D3(BJ), in the DFT code. On 33 measured gas-phase bond lengths, PBE0-D3(BJ) is off by a mean of 0.009 Å (0.5%), and passes the marks that were set beforehand."], "members": [{"member": "BH3(AsH3)", "PBE0-D3(BJ)": 2.051}, {"member": "AlH3(AsH3)", "PBE0-D3(BJ)": 2.627}, {"member": "GaH3(AsH3)", "PBE0-D3(BJ)": 2.649}, {"member": "InH3(AsH3)", "PBE0-D3(BJ)": 2.897}]}]}